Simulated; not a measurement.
{"material": "Ge/AlAs₀.₉₃₇₅P₀.₀₆₂₅ on GaAs(110)", "family": "junctions between semiconductors of different families", "design": {"substrate": "GaAs", "face": "110", "first": "Ge", "second": "AlAs0.9375P0.0625"}, "junction": "Ge/AlAs₀.₉₃₇₅P₀.₀₆₂₅ on GaAs(110)", "substrate": "GaAs", "face": "110", "method": "VASP. Each layer is strained to the substrate's lattice and relaxed in r²SCAN+rVV10. Its band edges are HSE06's, plus the shift that spin–orbit coupling gives the valence edge in r²SCAN. A superlattice of the two, relaxed in r²SCAN, lines them up. An alloy's conduction edge is the centre of its lowest unfolded valley. Its valence edge comes from the centre of its cell's three top levels, split again by the standard three-band formula, with its parents' calculated splitting under this strain and the cell's own strength of spin–orbit coupling.", "check_against_measurements": {"summary": "Against 14 measured junctions between families, the barrier for holes missed by 0.38 eV on average and by up to 0.75. Ten have germanium or its tin alloy as one side, six of them from one laboratory, and all ten steps came out too large in size. Only two join a III–V to a II–VI, and both came out about 0.2 eV too small. The other two, with silicon and copper chloride, came out 0.6 eV too small, and silicon-rich layers were left out of these rules after that was seen. Ten were measured on (001), where the offset depends on the interface's make-up, and all were calculated on (110). Barriers for electrons missed by 0.34 on average, their changes were no better than predicting none, and the gaps weren't scored.", "properties": {"barrier for holes": {"bar": "missed, with values 0.38 eV off on average against a bar of 0.34, though its error in a change is 0.17 where predicting no change has 0.49", "least_change_taken_as_resolved": "0.65 eV"}}, "failed": {"barrier for electrons": "an error in a change of 0.34 eV, against a bar of 0.17 and 0.33 for predicting no change"}}, "limits": "The atoms are at rest and the interfaces abrupt. Each layer is taken as coherent and uniform, whether or not it could be grown so. This method's gaps are mostly too small, by up to about 0.3 eV in cubic III–V compounds, 0.5 in cubic II–VI ones and 0.9 in ZnO, so it can close a narrow gap that is really open. Real interfaces between families mix and dope each other, which is left out. Against the centre of the top levels in cells of 256 atoms, in r²SCAN without spin–orbit coupling, an alloy's valence edge was mostly within 0.04 eV, but up to 0.12 too low in alloys of very unlike anions, whose highest, partly localised level lay up to 0.18 above it. The small cell also mixes the valleys, so the conduction edge can lie 0.3 eV above the cell's lowest level, and is then uncertain by about 0.1.", "definition": "A barrier is the step in energy that a carrier meets in passing from the first layer into the second, as the mean of the superlattice's two interfaces. For electrons it is the second layer's conduction edge less the first's, and for holes the first layer's valence edge less the second's.", "barriers_eV": {"HSE06": {"electrons": -0.019, "holes": 1.291}, "HSE06 with spin–orbit coupling": {"electrons": -0.019, "holes": 1.294}}, "alignment_as_calculated": "of type II, with electrons in the second layer and holes in the first, whose edges lie 0.69 eV apart, though its smaller barrier is near enough to zero for the method's error to change the type", "first_layer": {"material": "Ge", "cell": "four atoms", "unstrained_a_by_Vegards_law_A": 5.65, "mean_strain_in_plane_percent": 0.02, "strain_along_growth_axis_percent": 0.04, "mean_tensile_stress_in_plane_GPa": -0.0, "mean_bond_lengths_A": {"Ge–Ge": 2.447}, "band_gap_eV": {"HSE06": 0.806, "HSE06 with spin–orbit coupling": 0.711}, "HSE06_valleys_above_conduction_edge_eV": {"L": [0.0, 0.0, -0.0, -0.0], "Γ": [0.08], "Δ": [0.24, 0.24, 0.24], "X": [0.44, 0.44, 0.44]}, "r2SCAN_splitting_of_top_two_valence_bands_eV": 0.002, "structure_before_relaxing": {"cell_A": [[3.996, 0.0, 0.0], [0.0, 5.651, 0.0], [0.0, 0.0, 3.995]], "symbols": ["Ge", "Ge", "Ge", "Ge"], "positions_A": [[0.0, 0.0, 0.999], [0.0, 1.413, 2.996], [1.998, 2.826, 2.996], [1.998, 4.238, 0.999]]}, "structure_after_relaxing": {"cell_A": [[3.996, 0.0, 0.0], [0.0, 5.651, 0.0], [0.0, 0.0, 3.997]], "symbols": ["Ge", "Ge", "Ge", "Ge"], "positions_A": [[0.0, 0.0, 0.999], [-0.0, 1.413, 2.998], [1.998, 2.826, 2.998], [1.998, 4.238, 0.999]]}}, "second_layer": {"material": "AlAs0.9375P0.0625", "cell": "one special quasirandom structure of 32 atoms", "unstrained_a_by_Vegards_law_A": 5.653, "mean_strain_in_plane_percent": -0.04, "strain_along_growth_axis_percent": 0.01, "mean_tensile_stress_in_plane_GPa": -0.1, "mean_bond_lengths_A": {"Al–As": 2.451, "Al–P": 2.391}, "band_gap_eV": {"HSE06": 2.078, "HSE06 with spin–orbit coupling": 1.986}, "HSE06_valleys_above_conduction_edge_eV": {"X": [0.0, 0.0, 0.0], "Δ": [0.15, 0.15, 0.15], "L": [0.85, 0.85, 0.85, 0.85], "Γ": [0.89]}, "splitting_of_top_two_valence_bands_from_its_parents_under_this_strain_eV": 0.003, "small_cells_own_highest_level_above_the_valence_edge_eV": -0.0, "structure_before_relaxing": {"cell_A": [[7.992, 0.0, 0.0], [0.0, 11.302, 0.0], [0.0, 0.0, 7.996]], "symbols": ["Al", "As", "Al", "As", "Al", "As", "Al", "As", "Al", "As", "Al", "As", "Al", "As", "Al", "As", "Al", "As", "Al", "As", "Al", "As", "Al", "As", "Al", "As", "Al", "As", "Al", "As", "Al", "P"], "positions_A": [[0.0, 0.0, 1.0], [0.0, 1.413, 2.999], [1.998, 2.826, 2.999], [1.998, 4.238, 1.0], [0.0, 0.0, 4.998], [0.0, 1.413, 6.997], [1.998, 2.826, 6.997], [1.998, 4.238, 4.998], [0.0, 5.651, 1.0], [0.0, 7.064, 2.999], [1.998, 8.476, 2.999], [1.998, 9.889, 1.0], [0.0, 5.651, 4.998], [0.0, 7.064, 6.997], [1.998, 8.476, 6.997], [1.998, 9.889, 4.998], [3.996, 0.0, 1.0], [3.996, 1.413, 2.999], [5.994, 2.826, 2.999], [5.994, 4.238, 1.0], [3.996, 0.0, 4.998], [3.996, 1.413, 6.997], [5.994, 2.826, 6.997], [5.994, 4.238, 4.998], [3.996, 5.651, 1.0], [3.996, 7.064, 2.999], [5.994, 8.476, 2.999], [5.994, 9.889, 1.0], [3.996, 5.651, 4.998], [3.996, 7.064, 6.997], [5.994, 8.476, 6.997], [5.994, 9.889, 4.998]]}, "structure_after_relaxing": {"cell_A": [[7.992, 0.0, 0.0], [0.0, 11.302, 0.0], [0.0, 0.0, 7.995]], "symbols": ["Al", "As", "Al", "As", "Al", "As", "Al", "As", "Al", "As", "Al", "As", "Al", "As", "Al", "As", "Al", "As", "Al", "As", "Al", "As", "Al", "As", "Al", "As", "Al", "As", "Al", "As", "Al", "P"], "positions_A": [[-0.003, -0.0, 0.999], [-0.007, 1.399, 3.007], [1.998, 2.814, 3.005], [1.998, 4.238, 0.999], [-0.043, -0.037, 4.997], [-0.007, 1.399, 6.987], [1.998, 2.814, 6.989], [1.998, 4.238, 4.997], [-0.006, 5.663, 0.999], [-0.009, 7.077, 3.005], [1.998, 8.477, 3.001], [1.998, 9.889, 0.999], [0.0, 5.653, 4.997], [-0.009, 7.077, 6.989], [1.998, 8.477, 6.993], [1.998, 9.892, 4.997], [3.999, -0.0, 0.999], [4.003, 1.399, 3.007], [5.994, 2.823, 2.998], [5.994, 4.239, 0.999], [4.039, -0.037, 4.997], [4.003, 1.399, 6.987], [5.994, 2.823, 6.996], [5.994, 4.238, 4.997], [4.002, 5.663, 0.999], [4.005, 7.077, 3.005], [5.994, 8.513, 3.041], [5.994, 9.886, 0.999], [3.996, 5.653, 4.997], [4.005, 7.077, 6.989], [5.994, 8.513, 6.953], [5.994, 9.889, 4.997]]}}, "superlattice_before_relaxing": {"cell_A": [[7.992, 0.0, 0.0], [0.0, 11.302, 0.0], [0.0, 0.0, 31.978]], "symbols": ["Ge", "Ge", "Ge", "Ge", "Ge", "Ge", "Ge", "Ge", "Ge", "Ge", "Ge", "Ge", "Ge", "Ge", "Ge", "Ge", "Ge", "Ge", "Ge", "Ge", "Ge", "Ge", "Ge", "Ge", "Ge", "Ge", "Ge", "Ge", "Ge", "Ge", "Ge", "Ge", "Ge", "Ge", "Ge", "Ge", "Ge", "Ge", "Ge", "Ge", "Ge", "Ge", "Ge", "Ge", "Ge", "Ge", "Ge", "Ge", "Ge", "Ge", "Ge", "Ge", "Ge", "Ge", "Ge", "Ge", "Ge", "Ge", "Ge", "Ge", "Ge", "Ge", "Ge", "Ge", "Al", "As", "Al", "As", "Al", "As", "Al", "As", "Al", "As", "Al", "As", "Al", "As", "Al", "As", "Al", "As", "Al", "As", "Al", "As", "Al", "As", "Al", "As", "Al", "As", "Al", "As", "Al", "P", "Al", "As", "Al", "As", "Al", "As", "Al", "As", "Al", "As", "Al", "As", "Al", "As", "Al", "As", "Al", "As", "Al", "As", "Al", "As", "Al", "As", "Al", "As", "Al", "As", "Al", "As", "Al", "P"], "positions_A": [[0.0, 0.0, 0.999], [0.0, 1.413, 2.998], [1.998, 2.826, 2.998], [1.998, 4.238, 0.999], [0.0, 0.0, 4.996], [0.0, 1.413, 6.994], [1.998, 2.826, 6.994], [1.998, 4.238, 4.996], [0.0, 0.0, 8.993], [0.0, 1.413, 10.991], [1.998, 2.826, 10.991], [1.998, 4.238, 8.993], [0.0, 0.0, 12.99], [0.0, 1.413, 14.988], [1.998, 2.826, 14.988], [1.998, 4.238, 12.99], [0.0, 5.651, 0.999], [0.0, 7.064, 2.998], [1.998, 8.477, 2.998], [1.998, 9.889, 0.999], [0.0, 5.651, 4.996], [0.0, 7.064, 6.994], [1.998, 8.477, 6.994], [1.998, 9.889, 4.996], [0.0, 5.651, 8.993], [0.0, 7.064, 10.991], [1.998, 8.477, 10.991], [1.998, 9.889, 8.993], [0.0, 5.651, 12.99], [0.0, 7.064, 14.988], [1.998, 8.477, 14.988], [1.998, 9.889, 12.99], [3.996, 0.0, 0.999], [3.996, 1.413, 2.998], [5.994, 2.826, 2.998], [5.994, 4.238, 0.999], [3.996, 0.0, 4.996], [3.996, 1.413, 6.994], [5.994, 2.826, 6.994], [5.994, 4.238, 4.996], [3.996, 0.0, 8.993], [3.996, 1.413, 10.991], [5.994, 2.826, 10.991], [5.994, 4.238, 8.993], [3.996, 0.0, 12.99], [3.996, 1.413, 14.988], [5.994, 2.826, 14.988], [5.994, 4.238, 12.99], [3.996, 5.651, 0.999], [3.996, 7.064, 2.998], [5.994, 8.477, 2.998], [5.994, 9.889, 0.999], [3.996, 5.651, 4.996], [3.996, 7.064, 6.994], [5.994, 8.477, 6.994], [5.994, 9.889, 4.996], [3.996, 5.651, 8.993], [3.996, 7.064, 10.991], [5.994, 8.477, 10.991], [5.994, 9.889, 8.993], [3.996, 5.651, 12.99], [3.996, 7.064, 14.988], [5.994, 8.477, 14.988], [5.994, 9.889, 12.99], [7.989, 11.302, 16.987], [7.985, 1.399, 18.994], [1.998, 2.814, 18.992], [1.998, 4.238, 16.987], [7.949, 11.265, 20.984], [7.985, 1.399, 22.974], [1.998, 2.814, 22.977], [1.998, 4.238, 20.984], [7.985, 5.663, 16.987], [7.983, 7.077, 18.992], [1.998, 8.477, 18.988], [1.998, 9.889, 16.987], [0.0, 5.653, 20.984], [7.983, 7.077, 22.976], [1.998, 8.477, 22.98], [1.998, 9.892, 20.984], [3.999, 11.302, 16.987], [4.003, 1.399, 18.994], [5.994, 2.823, 18.986], [5.994, 4.239, 16.987], [4.039, 11.265, 20.984], [4.003, 1.399, 22.974], [5.994, 2.823, 22.983], [5.994, 4.238, 20.984], [4.002, 5.663, 16.987], [4.005, 7.077, 18.992], [5.994, 8.513, 19.028], [5.994, 9.886, 16.987], [3.996, 5.653, 20.984], [4.005, 7.077, 22.976], [5.994, 8.513, 22.94], [5.994, 9.889, 20.984], [7.989, 11.302, 24.982], [7.985, 1.399, 26.99], [1.998, 2.814, 26.987], [1.998, 4.238, 24.982], [7.949, 11.265, 28.979], [7.985, 1.399, 30.969], [1.998, 2.814, 30.972], [1.998, 4.238, 28.979], [7.985, 5.663, 24.982], [7.983, 7.077, 26.987], [1.998, 8.477, 26.983], [1.998, 9.889, 24.982], [0.0, 5.653, 28.979], [7.983, 7.077, 30.971], [1.998, 8.477, 30.975], [1.998, 9.892, 28.979], [3.999, 11.302, 24.982], [4.003, 1.399, 26.99], [5.994, 2.823, 26.981], [5.994, 4.239, 24.982], [4.039, 11.265, 28.979], [4.003, 1.399, 30.969], [5.994, 2.823, 30.978], [5.994, 4.238, 28.979], [4.002, 5.663, 24.982], [4.005, 7.077, 26.987], [5.994, 8.513, 27.023], [5.994, 9.886, 24.982], [3.996, 5.653, 28.979], [4.005, 7.077, 30.971], [5.994, 8.513, 30.936], [5.994, 9.889, 28.979]]}, "superlattice_after_relaxing": {"cell_A": [[7.992, 0.0, 0.0], [0.0, 11.302, 0.0], [0.0, 0.0, 31.978]], "symbols": ["Ge", "Ge", "Ge", "Ge", "Ge", "Ge", "Ge", "Ge", "Ge", "Ge", "Ge", "Ge", "Ge", "Ge", "Ge", "Ge", "Ge", "Ge", "Ge", "Ge", "Ge", "Ge", "Ge", "Ge", "Ge", "Ge", "Ge", "Ge", "Ge", "Ge", "Ge", "Ge", "Ge", "Ge", "Ge", "Ge", "Ge", "Ge", "Ge", "Ge", "Ge", "Ge", "Ge", "Ge", "Ge", "Ge", "Ge", "Ge", "Ge", "Ge", "Ge", "Ge", "Ge", "Ge", "Ge", "Ge", "Ge", "Ge", "Ge", "Ge", "Ge", "Ge", "Ge", "Ge", "Al", "As", "Al", "As", "Al", "As", "Al", "As", "Al", "As", "Al", "As", "Al", "As", "Al", "As", "Al", "As", "Al", "As", "Al", "As", "Al", "As", "Al", "As", "Al", "As", "Al", "As", "Al", "P", "Al", "As", "Al", "As", "Al", "As", "Al", "As", "Al", "As", "Al", "As", "Al", "As", "Al", "As", "Al", "As", "Al", "As", "Al", "As", "Al", "As", "Al", "As", "Al", "As", "Al", "As", "Al", "P"], "positions_A": [[-0.001, 0.02, 1.05], [0.001, 1.517, 2.989], [1.998, 2.933, 2.997], [1.998, 4.262, 0.945], [0.0, 0.089, 4.983], [-0.0, 1.499, 6.986], [1.998, 2.913, 7.0], [1.998, 4.326, 5.003], [0.0, 0.088, 8.985], [-0.0, 1.5, 10.982], [1.998, 2.914, 11.001], [1.998, 4.325, 8.999], [0.0, 0.103, 12.984], [0.001, 1.442, 15.025], [1.998, 2.854, 14.944], [1.998, 4.341, 12.997], [-0.003, 5.677, 1.039], [0.001, 7.162, 2.988], [1.998, 8.577, 3.003], [1.998, 9.914, 0.962], [-0.0, 5.739, 4.985], [-0.0, 7.151, 6.985], [1.998, 8.565, 7.001], [1.998, 9.976, 5.004], [-0.0, 5.739, 8.985], [-0.0, 7.152, 10.982], [1.998, 8.565, 11.0], [1.998, 9.976, 8.999], [-0.0, 5.754, 12.983], [0.002, 7.087, 15.028], [1.998, 8.498, 14.938], [1.998, 9.991, 12.995], [3.997, 0.02, 1.05], [3.995, 1.517, 2.989], [5.994, 2.929, 3.003], [5.994, 4.264, 0.96], [3.995, 0.089, 4.983], [3.996, 1.499, 6.986], [5.994, 2.913, 7.001], [5.994, 4.326, 5.005], [3.996, 0.088, 8.985], [3.996, 1.5, 10.982], [5.994, 2.914, 11.0], [5.994, 4.325, 8.999], [3.995, 0.103, 12.984], [3.995, 1.442, 15.025], [5.994, 2.849, 14.937], [5.994, 4.341, 12.994], [3.999, 5.677, 1.039], [3.995, 7.162, 2.988], [5.994, 8.574, 2.989], [5.994, 9.914, 0.945], [3.996, 5.739, 4.985], [3.996, 7.151, 6.985], [5.994, 8.566, 6.996], [5.994, 9.976, 4.994], [3.996, 5.739, 8.985], [3.996, 7.152, 10.982], [5.994, 8.566, 11.004], [5.994, 9.976, 8.999], [3.996, 5.754, 12.983], [3.994, 7.087, 15.028], [5.994, 8.496, 14.952], [5.994, 9.99, 13.004], [7.991, 11.26, 16.987], [7.984, 1.311, 19.026], [1.998, 2.715, 19.006], [1.998, 4.18, 17.028], [7.949, 11.182, 21.006], [7.985, 1.322, 22.987], [1.998, 2.734, 22.974], [1.998, 4.157, 20.984], [7.989, 5.613, 16.998], [7.982, 6.994, 19.024], [1.998, 8.385, 18.996], [1.998, 9.834, 17.009], [0.0, 5.57, 21.004], [7.983, 6.996, 22.989], [1.998, 8.396, 22.978], [1.998, 9.812, 20.984], [3.997, 11.26, 16.987], [4.004, 1.311, 19.026], [5.994, 2.729, 18.992], [5.994, 4.182, 17.011], [4.039, 11.182, 21.006], [4.002, 1.322, 22.987], [5.994, 2.743, 22.979], [5.994, 4.158, 20.982], [3.998, 5.613, 16.998], [4.006, 6.994, 19.024], [5.994, 8.425, 19.049], [5.994, 9.835, 17.027], [3.996, 5.57, 21.004], [4.004, 6.996, 22.989], [5.994, 8.429, 22.943], [5.994, 9.809, 20.996], [7.989, 11.221, 24.987], [7.986, 1.321, 26.992], [1.998, 2.732, 26.968], [1.998, 4.159, 24.972], [7.948, 11.172, 28.972], [7.984, 1.339, 30.946], [1.998, 2.763, 30.965], [1.998, 4.152, 28.95], [7.986, 5.58, 24.987], [7.983, 6.995, 26.989], [1.998, 8.394, 26.966], [1.998, 9.81, 24.972], [-0.0, 5.56, 28.973], [7.983, 7.021, 30.946], [1.998, 8.433, 30.974], [1.998, 9.807, 28.951], [3.998, 11.221, 24.987], [4.002, 1.321, 26.992], [5.994, 2.741, 26.963], [5.994, 4.16, 24.972], [4.039, 11.172, 28.972], [4.004, 1.339, 30.946], [5.994, 2.777, 30.978], [5.994, 4.152, 28.953], [4.002, 5.58, 24.987], [4.004, 6.995, 26.989], [5.994, 8.428, 27.002], [5.994, 9.808, 24.973], [3.996, 5.56, 28.973], [4.004, 7.021, 30.946], [5.994, 8.473, 30.92], [5.994, 9.805, 28.94]]}, "run_times": ["r²SCAN+rVV10 relaxation of a strained layer in VASP, 2 runs (4 to 32 atoms): 121 to 676 s each on 16 vCPUs (AMD EPYC).", "r²SCAN and HSE06 levels of a strained layer in VASP, 2 runs (4 to 32 atoms): 413 to 431 s each on 16 vCPUs (AMD EPYC).", "r²SCAN levels of a strained layer, without and with spin–orbit coupling, in VASP, 2 runs (4 to 32 atoms): 45 to 351 s each on 16 vCPUs (AMD EPYC).", "r²SCAN relaxation of the superlattice in VASP (128 atoms): 1,354 s on 60 vCPUs (AMD EPYC)."]}